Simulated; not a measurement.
{"formula": "PbFeO(BO3)", "space_group": "Pnma", "property": "relaxed structure and ground state", "method": {"name": "r²SCAN0", "program": "dft", "in_general": "The crystal is relaxed with density functional theory in a plane-wave PAW code, using r²SCAN0, a hybrid of r²SCAN with a quarter of exact exchange, with spin. DFT starts from a learned potential's guess (PET-MAD or PET-OMat) where that lies near the starting structure, and from the starting structure too where the guess goes far. A few collinear magnetic orders are tried wherever a moment survives, and the relaxation keeps the starting symmetry unless such an order lowers it. All this is at 0 K, for perfectly ordered crystals, without zero-point energy, spin–orbit coupling, a Hubbard U or long-range dispersion forces. Here r²SCAN relaxes each crystal first and searches its magnetic orders. r²SCAN0 then relaxes it again on a coarser k-mesh, and its energy is corrected to the usual mesh by the change that r²SCAN shows between the two. In HSE06, where we tested it, that leaves an error of about 2 meV per atom in an insulator, and up to 20 in a metal. Where both functionals give a crystal no moments and a gap of over 0.15 eV, and r²SCAN shows that the coarser mesh displaces its structure, that is corrected in the same way.", "caveats": ["Spin–orbit coupling, which is left out, may narrow this gap. In our tests on 186 insulators with lead, pooled over methods from PBE and r²SCAN to hybrids and G₀W₀, it took 0.3 eV off the gap in the median, and up to 1.4."]}, "structure": {"cell": {"a": 7.171, "b": 5.961, "c": 8.183}, "sites": [["Pb", "4c", 0.0772, 0.25, 0.3595], ["Fe", "4a", 0, 0, 0], ["B", "4c", 0.2788, 0.25, 0.7673], ["O", "4c", 0.1757, 0.25, 0.9081], ["O", "4c", 0.4002, 0.25, 0.38], ["O", "8d", 0.1675, 0.5511, 0.1969]], "relaxed_in": "r²SCAN0", "starting_structure": "a measured one from the Crystallography Open Database", "before_relaxation": {"space_group": "Pnma", "cell": {"a": 7.009, "b": 5.941, "c": 8.334}, "sites": [["Pb", "4c", 0.0562, 0.25, 0.357], ["Fe", "4a", 0, 0, 0], ["B", "4c", 0.28, 0.25, 0.7657], ["O", "4c", 0.182, 0.25, 0.9106], ["O", "4c", 0.3929, 0.25, 0.3845], ["O", "8d", 0.1697, 0.5494, 0.195]]}}, "values": {"volume_Å3_per_atom": 12.49, "density_g_per_cm3": 6.41, "formation_energy_eV_per_atom": -2.073, "band_gap_eV": 4.81, "least_direct_gap_eV": 4.81, "magnetic_order": "antiferromagnetic", "net_spin_moment_μB_per_formula_unit": 0.0, "largest_atomic_spin_moment_μB": 4.06}, "measured": ["Measured at an unlisted temperature: a = 7.009 Å, b = 5.941 Å and c = 8.334 Å (Park et al., Chemistry of Materials, 2003; COD 4000265). The relaxed volume is 0.8% larger. In the measured cell, the relaxed fractional coordinates put every atom within 0.15 Å of its measured place."], "notes_on_the_results": {"notes": ["Relaxed PbFeO(BO₃): space group Pnma, 28 atoms in the primitive cell, 12.49 Å³ per atom, 6.41 g/cm³", "Neighbours: Pb has 4 O (1 at 2.32 and 3 at 2.33 Å) [PbO₄, all to one side, with angles of 71, 76, 101 and 127°]. Fe has 6 O (2 at 1.92, 2 at 2.03 and 2 at 2.09 Å) [FeO₆ octahedron, angles 82 to 98°]. B has 3 O at 1.37 Å. O1 has 1 B at 1.37 Å and 2 Fe at 2.09 Å. O2 has 2 Fe at 1.92 Å (102° apart) and 2 Pb at 2.32 and 2.33 Å. O3 has 1 B at 1.37 Å, 1 Fe at 2.03 Å (B–O–Fe 129°) and 1 Pb at 2.33 Å. The shortest Fe–Fe distance is 2.98 Å, Pb–Fe 3.34 Å and Pb–Pb 3.92 Å.", "Formation energy: −2.073 eV per atom, from fcc Pb (space group Fm-3m), ferromagnetic bcc Fe (space group Im-3m), α-rhombohedral B (space group R-3m) and O₂ molecules.", "Magnetism: antiferromagnetic, with no net moment. Spins are opposed in all of the Fe–Fe pairs at 2.98 Å. The spins form alternating (010) layers, 3.0 Å apart. The moments within atomic spheres, whose radii are about 0.4 of each atom's shortest bond and so grow with it, are Fe ±4.06, O3 ±0.06 μB. r²SCAN searched the magnetic orders from 15 collinear starts, and its best with opposed spins was then relaxed in r²SCAN0, as were parallel spins. In r²SCAN0 it lies 14.8 meV per Fe below them. In r²SCAN itself, the best order with opposed spins lies 76 meV per Fe below parallel spins.", "r²SCAN had relaxed the crystal to 12.64 Å³ per atom.", "Band gap (r²SCAN0): 4.81 eV, direct, at Γ. Spin–orbit coupling, which is left out, may narrow this gap. In our tests on 186 insulators with lead, pooled over methods from PBE and r²SCAN to hybrids and G₀W₀, it took 0.3 eV off the gap in the median, and up to 1.4. On this structure r²SCAN's gap is 1.59 eV, and direct, at the zone-boundary point k = (0, 0.5, 0). Here k is in the reciprocal axes of the conventional cell."]}, "run_times": {"this_calculation": ["The learned potential PET-OMat, first guess at the structure, which DFT may not use (28 atoms): 12 s on 4 vCPUs (Intel Xeon).", "r²SCAN single point, 10 runs (28 atoms): from 9 s (24 k-points, light settings) to 21 s (36 k-points, spin-polarised) on 4 vCPUs (AMD EPYC), summing to 2.8 min.", "r²SCAN single point, 14 runs (spin-polarised): from 6 s (28 atoms, 24 k-points, light settings) to 54 s (28 atoms, 120 k-points) on 16 vCPUs (AMD EPYC), summing to 4.1 min.", "r²SCAN relaxation, 2 runs (28 atoms, 36 k-points, spin-polarised, 7 steps): 13 to 14 s each on 16 vCPUs (AMD EPYC).", "r²SCAN0 single point, 2 runs (28 atoms, 16 k-points, spin-polarised): 2.2 to 2.6 min each on 16 vCPUs.", "PBEsol+U single point, 2 runs (28 atoms, 8 k-points, spin-polarised): 8 to 9 s each on 4 vCPUs (AMD EPYC).", "r²SCAN0 single point, 2 runs (28 atoms, 16 k-points, spin-polarised): 2.7 to 6.4 min each on 16 vCPUs.", "r²SCAN0 relaxation, 2 runs (28 atoms, 16 k-points, spin-polarised, 7 steps): 2.7 to 2.8 min each on 16 vCPUs (AMD EPYC).", "r²SCAN single point with band energies, 3 runs (28 atoms, 120 k-points, spin-polarised): from 17 s (bands at 10 k-points) to 66 s (bands at 46 k-points) on 16 vCPUs (AMD EPYC), summing to 2.1 min.", "r²SCAN0 single point with band energies (28 atoms, 24 k-points, bands at 2 k-points, spin-polarised): 81 s on 16 vCPUs (AMD EPYC).", "Together these used 7.5 vCPU-hours."]}}